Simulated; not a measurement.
{"formula": "AmS", "space_group": "Fm-3m", "property": "relaxed structure and formation energy", "method": {"name": "r²SCAN", "program": "dft", "known_error": "On compounds of Pa to Cm in our tests, with or without rVV10, it missed over 50 measured formation enthalpies by 0.07 to 0.08 eV per atom and 147 volumes by 2.2% on average."}, "notes": ["DFT took every step of the relaxation. No distortion of lower symmetry was looked for, except any that an order of spins or orbitals brings, so the crystal may be unstable against one.", "The values with spin–orbit coupling rest on a further run, with no atom moved and the spins started along c. All the others leave it out. With Pa to Cm we haven't tested the coupling's effect on the formation energy against measurement, and it can differ much between functionals and between programs.", "The hull is built from a list of measured and predicted phases of these elements, in the same method. Most of those were relaxed by a learned potential and then loosely by DFT, which in a few left the potential's cell as it was.", "In our tests the cohesive energies of Th to Cm missed by up to 1 eV per atom.", "The density takes Am's mass number as 243.", "The states at the Fermi level are averaged over about 0.1 eV.", "Our list of phases has no other structure of this formula, so none was compared.", "Nearly all the compounds of Am from which the hull is built are copies of like elements' compounds, so a missing competing phase is likelier than usual.", "A partly filled 5f shell has several states in r²SCAN, and a calculation can end in one that is up to 0.1 eV per atom above the lowest, with another gap and another ranking of the magnetic orders. In our tests, r²SCAN's volumes for metals with moments on americium ran from 4 to 15% too large. In our tests against measurement, r²SCAN bound trivalent americium too weakly, by about 0.8 eV for each Am atom, and tetravalent by 0.4. So it can make americium divalent where it really isn't.", "The moments on americium are the spins alone, without the orbital moment. In trivalent americium, the usual kind, the orbital moment cancels the spin, so americium may really have no moment.", "Americium has no stable isotope, so this crystal is radioactive.", "DFT can miss strong correlation in the 5f bands of americium, so the real states at the Fermi level may be quite different.", "r²SCAN can give a metal moments that are too large, or that the real one lacks, and can choose the wrong order."], "values": {"formation_energy_eV_per_atom": -2.256, "energy_above_hull_meV_per_atom": 0, "cohesive_energy_eV_per_atom": 4.88, "band_gap_eV": 0.0, "states_at_fermi_level_per_eV_per_atom": 0.33, "unenhanced_sommerfeld_coefficient_mJ_per_K2_per_mol_of_atoms": 0.78, "density_g_per_cm3": 9.42, "volume_Å3_per_atom": 24.24, "magnetic_order": "ferromagnetic", "kind_of_order_is_decided_in_this_method": true, "net_moment_μB_per_formula_unit": 6.95, "formation_energy_with_spin_orbit_eV_per_atom": -2.233, "band_gap_with_spin_orbit_eV": 0.0, "states_at_fermi_level_with_spin_orbit_per_eV_per_atom": 0.42, "dimensions_of_bonding": 3, "is_polar": false, "nearest_neighbours_Å": {"Am–S": 2.89}, "neighbours": {"Am": "6 S at 2.89 Å [AmS₆ octahedron]", "S": "6 Am at 2.89 Å"}, "lowest_mixture_of_other_formulas": [{"formula": "Am5S6", "space_group": "C2/m", "share_of_atoms": 0.5, "formation_energy_eV_per_atom": -2.189, "structure_is_by_analogy": true}, {"formula": "Am6S5", "space_group": "C2/m", "share_of_atoms": 0.5, "formation_energy_eV_per_atom": -1.99, "structure_is_by_analogy": true}], "energy_above_that_mixture_meV_per_atom": -167}, "structure": {"cell": {"a": 5.788}, "sites": [["Am", "4a", 0, 0, 0], ["S", "4b", 0.5, 0.5, 0.5]], "relaxed_in": "r²SCAN", "before_relaxation": {"source": "a guess, made by putting other elements into another crystal's structure, with its cell estimated from like compounds, by learned potentials and a fit to DFT's volumes", "space_group": "Fm-3m", "cell": {"a": 5.792}, "sites": [["Am", "4a", 0, 0, 0], ["S", "4b", 0.5, 0.5, 0.5]]}}, "notes_on_the_results": {"notes": ["Through its 6 S, Am shares edges with 12 Am, and corners with 6 Am (Am–S–Am 180°).", "The formation energy is relative to distorted double hcp Am (antiferromagnetic in r²SCAN, unlike the real metal) and orthorhombic S₈.", "The relaxed crystal is itself among the listed phases, one built by analogy with a form of NdS."]}, "run_times": {"relaxation_and_ground_state": ["r²SCAN single point, 7 runs (spin-polarised): from 5 s (2 atoms, 6×6×6 k-mesh) to 35 s (8 atoms, 432 k-points, light settings) on 4 vCPUs (Intel Xeon), summing to 1.9 min.", "r²SCAN single point (8 atoms, 1,024 k-points, spin-polarised): 26 s on 16 vCPUs (Intel Xeon).", "r²SCAN relaxation, 3 runs (spin-polarised): from 33 s (2 atoms, 12×12×12 k-mesh, 4 steps) to 66 s (4 atoms, 392 k-points, 4 steps) on 4 vCPUs (Intel Xeon), summing to 2.2 min.", "r²SCAN relaxation, 2 runs (spin-polarised): 68 s (4 atoms, 2,048 k-points, 4 steps) and 90 s (8 atoms, 196 k-points, 5 steps) on 16 vCPUs (Intel Xeon).", "r²SCAN single point with band energies (2 atoms, 16×16×16 k-mesh, bands at 145 k-points, spin-polarised): 19 s on 4 vCPUs (Intel Xeon).", "r²SCAN single point with density of states (2 atoms, 14×14×14 k-mesh, spin-polarised): 14 s on 4 vCPUs (Intel Xeon).", "r²SCAN+SOC single point with density of states (2 atoms, 14×14×14 k-mesh): 2.3 min on 4 vCPUs (Intel Xeon).", "Together these used 77 vCPU-minutes."]}}